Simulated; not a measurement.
{"formula": "MnCo2Ni9", "space_group": "P4/mmm", "property": "magnetic ground state among collinear orders", "method": {"name": "r²SCAN", "program": "dft", "known_error": "On metals of V to Ni other than oxides and halides in our tests, it told rightly whether a magnet has a net moment or is an antiferromagnet in 82 of 96, made strong magnets' net moments 14% too large on average, and gave moments to 13 of 22 that have no magnetic order. Its competing phases and elements may have used any of our builds. Put on one zero, their energies agreed within 0.13 meV per atom in nine of ten, but about one magnetic run in fifty ended in another state."}, "notes": ["The moments are spins alone, and a site's is that within a sphere whose radius is about 0.4 of its atom's shortest bond.", "A label such as Ni1 counts that element's sites, in the structure's order.", "Moments that are too large can reverse the polarisation's sign, as they do in iron.", "r²SCAN puts the magnetic metals Cr, Fe and Co too low in energy beside many of their compounds, so one that has been made can seem unstable, most of all where that element is among its competing phases.", "In our tests r²SCAN made most magnetic metals' net moments too large, a few by over half. A weak moment can be several times too large, and even a large one may not be real."], "caution": "Some of these results are doubtful; see the notes after them.", "values": {"magnetic_order": "ferromagnetic", "kind_of_order_is_decided_in_this_method": true, "net_moment_μB_per_formula_unit": 14.23, "magnetisation_T": 1.28, "site_moments_μB": {"Mn": 3.57, "Co": 2.11, "Ni1": 0.8, "Ni2": 0.81, "Ni3": 0.8, "Ni4": 0.79}, "spin_polarisation_at_fermi_level_percent": -70, "list_of_orders": [{"order": "parallel spins", "energy_meV_per_magnetic_atom": 0}, {"order": "spins opposed in all of the Co–Co pairs at 3.47 Å, none of the Mn–Mn pairs at 3.51 Å and none of the Co–Mn pairs at 3.54 Å", "energy_meV_per_magnetic_atom": 33}, {"order": "spins opposed in none of the Co–Co pairs at 3.47 Å, 1/4 of the Mn–Mn pairs at 3.51 Å and none of the Co–Mn pairs at 3.54 Å", "energy_meV_per_magnetic_atom": 50}, {"order": "Co opposed to Mn (spins opposed in none of the Co–Co pairs at 3.47 Å, none of the Mn–Mn pairs at 3.51 Å and all of the Co–Mn pairs at 3.54 Å)", "energy_meV_per_magnetic_atom": 58}]}, "structure": {"cell": {"a": 3.512, "c": 10.541}, "sites": [["Mn", "1a", 0, 0, 0], ["Co", "2g", 0, 0, 0.3356], ["Ni", "1c", 0.5, 0.5, 0], ["Ni", "2e", 0, 0.5, 0.5], ["Ni", "2h", 0.5, 0.5, 0.3353], ["Ni", "4i", 0, 0.5, 0.1718]], "relaxed_in": "r²SCAN", "starting_structure": "a calculated one from the Alexandria database"}, "ground_state": {"method": "r²SCAN", "program": "dft", "energy_above_hull_meV_per_atom": 15}, "notes_on_the_results": {"notes": ["By their coarse meshes of k-points, the list's energies can be several meV off.", "The polarisation is averaged over about 0.1 eV, and is negative since it favours the minority spin.", "This is the lowest state found from 14 collinear starts. The list's distances and energies, per Mn or Co or Ni atom, are from rougher runs with fewer k-points, on the structure relaxed from parallel spins. With the two compared states relaxed and with the full k-points, the best other state lies 29 meV per Mn or Co or Ni atom higher. The list leaves out further states, from +75 up."]}}